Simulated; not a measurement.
{"formula": "Ba4SnS5", "space_group": "I4", "property": "a calculation that gave no result", "of": {"calculation": "a search for hops in a learned potential", "settings": {"ion": "S", "by": "interstitial"}}, "method": {"name": "a search for hops in a learned potential, for the crystal as relaxed in r²SCAN+rVV10", "program": "UPET 0.3.1, and the DFT code"}, "notes": ["The remaining notes are on the crystal's structure and ground state.", "The gap in r²SCAN+rVV10 is typically 20 to 30% too narrow, by our tests."], "structure": {"cell": {"a": 9.921, "c": 6.36}, "sites": [["Ba", "8c", 0.1002, 0.2979, 0], ["Sn", "2a", 0, 0, 0.4881], ["S", "2a", 0, 0, 0.0888], ["S", "8c", 0.0968, 0.2942, 0.499]], "relaxed_in": "r²SCAN+rVV10", "starting_structure": "a calculated one from the Alexandria database"}, "ground_state": {"method": "r²SCAN+rVV10", "program": "dft", "energy_above_hull_meV_per_atom": 41, "magnetic_order": "none"}, "notes_on_the_results": {"notes": ["No barrier is given for interstitial S, since the learned potential PET-MAD lets the extra S bond to another, as a neutral atom would and an ion wouldn't, so it may have missed the ion's own hops. So DFT had no sound path to calculate. The search ran in the learned potential PET-MAD, in a supercell of 80 atoms that repeats every 14.0 Å, with the crystal's lattice held. The interstitial and its saddles were then relaxed again in a cell of 320 atoms (19.8 Å), whose energies are given. The potential has no notion of charge. In PET-MAD the perfect supercell is slightly unstable: relaxed from small random shifts, its atoms end up to 0.22 Å from their sites, and its energy falls by 0.5 meV per atom, or 0.04 eV in all. The hops are those of the distorted supercell, with one of each kind standing for the rest. The interstitial can rest in several forms. Form A is at (0.00, 0.00, 0.78), with 1 Sn at 2.34 Å, 4 Ba at 3.27 to 3.35 Å and 1 S at 2.63 Å. Form B, which is 0.45 eV higher, is at (0.44, 0.31, 0.09), with 1 Sn at 2.62 Å, 3 Ba at 3.05 to 3.33 Å and 1 S at 2.08 Å. Form C, which is 0.48 eV higher, is a pair of S atoms 2.13 Å apart that share one S2 site. Form D, which is 0.66 eV higher, is a pair of S atoms 2.11 Å apart that share one S2 site. Energies are counted from the interstitial's lowest form. The interstitial's lowest hops are one from form B to form D, in which 2 atoms move together, by 1.29 and 1.03 Å, with its saddle at 0.82 eV; one from form C to form D, in which the interstitial only turns in place, 2 atoms moving by 1.27 and 0.88 Å, at 0.82 eV; one from form A to form C, in which 2 atoms move, but not in step, by 2.24 and 0.89 Å, at 0.88 eV; one from form A to form B, of 2.22 Å, at 0.88 eV; one from form B to form C, in which 2 atoms move together, by 2.73 and 0.89 Å, at 0.90 eV. Of 40 candidate hops, 22 were followed to a saddle, and 8 of those proved to be several hops in a row. The search dropped 5 of the 40 beforehand, for lying over about 5 eV halfway or for sliding to another resting place. As the potential relaxes them, without DFT, the hops that it followed to a saddle cross the crystal in all three directions at 1.02 eV. That figure doesn't count as a value. Every barrier, place, length and energy here, but the perfect crystal's, comes from structures that the learned potential relaxed and DFT didn't. In the supercell the potential has 1.02 eV for the saddle that limits its own easiest path, and on the same structures, with no atom moved, a second potential, PET-OMat, has 0.66 eV."]}, "run_times": {"this_calculation": ["The learned potential PET-MAD, relaxations and nudged elastic bands for an interstitial's hops, then single points of the smaller cell in PET-OMat (81 atoms, at least 22 paths, minima and saddles relaxed again with 321 atoms): 1.7 h on 16 vCPUs (AMD EPYC)."]}}